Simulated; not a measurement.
{"formula": "Sc2Pd8Si", "space_group": "Immm", "property": "electric field gradients and quadrupole couplings", "method": {"name": "r²SCAN", "program": "our DFT code", "known_error": "In our tests on 74 crystals, 83 quadrupole couplings of various elements lay typically 10% from the measured ones, and within 25% four times in five, though small ones can be far off."}, "notes": ["The gradients are for atoms at rest. Vzz is the tensor's principal value of largest size. A coupling is the size of eQVzz/h, for the isotope's tabulated quadrupole moment Q (Stone, IAEA, INDC(NDS)-0833, 2021). A site's number counts its element's sites in the structure's order."], "caution": "Some of these results are doubtful; see the notes after them.", "values": {"sites": {"Sc": {"Vzz_1e21_V_per_m2": -0.69, "asymmetry": 0.12, "Vzz_axis": "along a", "isotope": "45Sc", "quadrupole_coupling_size_MHz": 3.68, "highest_NQR_line_MHz": 0.786}, "Pd1": {"Vzz_1e21_V_per_m2": 1.85, "asymmetry": 0.45, "isotope": "105Pd", "quadrupole_coupling_size_MHz": 29.6, "highest_NQR_line_MHz": 8.56}, "Pd2": {"Vzz_1e21_V_per_m2": 3.77, "asymmetry": 0.05, "isotope": "105Pd", "quadrupole_coupling_size_MHz": 60.1, "highest_NQR_line_MHz": 18.0}, "Pd3": {"Vzz_1e21_V_per_m2": -2.51, "asymmetry": 0.43, "isotope": "105Pd", "quadrupole_coupling_size_MHz": 40.0, "highest_NQR_line_MHz": 11.6}, "Si": {"Vzz_1e21_V_per_m2": 3.78, "asymmetry": 0.57}}}, "structure": {"cell": {"a": 4.461, "b": 5.696, "c": 13.652}, "sites": [["Sc", "4i", 0, 0, 0.1888], ["Pd", "4g", 0, 0.2524, 0], ["Pd", "4j", 0.5, 0, 0.3135], ["Pd", "8l", 0, 0.257, 0.3675], ["Si", "2c", 0.5, 0.5, 0]], "relaxed_in": "r²SCAN", "starting_structure": "a calculated one from the Alexandria database"}, "ground_state": {"method": "r²SCAN", "program": "our DFT code", "energy_above_hull_meV_per_atom": 107, "magnetic_order": "none"}, "repeats": [{"of": "a calculation of field gradients", "report": ["Electric field gradients at Sc, by VASP in r²SCAN, for the crystal at rest. Vzz is the tensor's principal value of largest size, in 10²¹ V/m², and η its asymmetry. C_Q is the size of eQVzz/h, for ⁴⁵Sc, which has spin 7/2 and Q = −220 mb. Every atom is held where it was in our DFT code's calculation of the field gradients.", "Sc: Vzz = −0.82 along a and η = 0.06, so ⁴⁵Sc has C_Q = 4.37 MHz and its highest NQR line at 0.936 MHz.", "Vzz at other sites: Pd1 +1.53, Pd2 +3.59, Pd3 −3.05, Si +4.05.", "In our tests in r²SCAN, gradients of under 10²¹ V/m² differed between the two codes by 0.09 × 10²¹ or more at one site in ten.", "The number of sites follows from the structure, which the repeat holds, so it isn't checked."]}], "notes_on_the_results": {"notes": ["The gradient at Pd1, Pd2 and Pd3 is what is left of large parts that cancel. In our repeats of gradients over 0.3 × 10²¹ V/m² that passed our other checks, our DFT code's and VASP's sizes differed by over a quarter at 3 of 36 sites of Pd and 12 of 55 of Pt.", "At Pd1, Pd2, Pd3 and Si, a coarser mesh of k-points may change the gradient by up to a quarter, or by 0.04 × 10²¹ V/m² where it is small."]}, "run_times": {"this_property": ["Our DFT code, r²SCAN single point with electric field gradients (11 atoms, 1,125 k-points): 17 s on 16 vCPUs (Intel Xeon).", "Our DFT code, r²SCAN single point with electric field gradients (11 atoms, 540 k-points): 37 s on 4 vCPUs (Intel Xeon).", "Together these used 7.0 vCPU-minutes."]}}